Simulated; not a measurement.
{"material": "P4/mmm FePt(101) on Pm-3m Sr₃SnO(111)", "family": "joints between two conductors", "design": {"substrate": "Sr3SnO", "film": "FePt", "fit": 1}, "method": "One abrupt interface between two stoichiometric slabs in vacuum, at 0 K, with the film strained to the substrate. Indices are on the axes of each space group's standard setting. Each crystal was relaxed beforehand in r²SCAN+rVV10 in VASP. The learned potential PET-MAD ranked its faces and endings, and with D3 chose the arrangement, and but for magnetic metals and some other magnets set the film's thinning and inner displacements and each slab's far face, which DFT holds as they are. r²SCAN+rVV10 in our DFT code (PAW, 480 eV, dipole correction) relaxed up to 6 Å on each side of the interface, and the same atoms of each slab alone, for up to three pairs of endings. The values are those of the pair with the highest work of separation less the cost of its two cuts, which is the potential's less what the bare slabs gain in DFT.", "check_against_measurements": {"summary": "The works were compared with published values for 30 pairs. The 6 pairs of solid elements, whose values rest on estimated surface energies, were 0.27 J/m² off (root mean square), but the 24 of a metal on a carbide, nitride or boride, mostly measured as liquid drops and then raised by 28% (the median by which the solid metals' calculated surface energies exceed their liquids' measured surface tensions), were 1.3 J/m² too high on average, and their differences hardly beat predicting none (1.15 against 1.26 J/m²). The work functions of 41 faces, nearly all of elements, were 0.31 eV off, and 0.11 eV too low on average. Works between other compounds, and the distance, are unchecked. About a fifth of the library was added after this comparison: most of its magnets, ordered alloys and semimetals, every crystal of over 24 atoms, and those with Pr, Nd or a noble gas.", "properties": {"work of separation": {"bar": "missed, with an error in a change of 1.18 J/m², against a bar of 0.45 and 1.44 for predicting no change", "least_change_taken_as_resolved": "1.45 J/m²"}, "contact potential": {"bar": "missed, with an error in a change of 0.41 eV, against a bar of 0.30 and 0.82 for predicting no change", "least_change_taken_as_resolved": "0.45 eV"}}}, "warnings": ["Nothing tests how far the two crystals would react in time, or whether this interface could be grown. Other faces, endings or oxygen contents can give very different values."], "caution": "Some of these results are doubtful; see the notes after them.", "substrate": {"formula": "Sr3SnO", "space_group": "Pm-3m", "lattice_lengths_A": [5.131, 5.131, 5.131], "face": "(111)", "cells_in_the_ending": 1, "outer_planes_before_relaxing": "Sr₃Sn, O at 1.5 Å, Sr₃Sn at 3.0 Å", "on_the_relaxed_bare_face": "each element's outermost atom lies at a depth of 0.0 Å for Sn, 0.0 Å for Sr and 1.3 Å for O", "bare_work_function_eV": 2.97}, "film": {"formula": "FePt", "space_group": "P4/mmm", "lattice_lengths_A": [2.727, 2.727, 3.709], "face": "(101)", "cells_in_the_ending": 1, "outer_planes_before_relaxing": "FePt, FePt at 2.2 Å", "on_the_relaxed_bare_face": "each element's outermost atom lies at a depth of 0.0 Å for Fe and 0.1 Å for Pt", "note": "The lattice lengths are the unstrained crystal's, and the bare levels the strained film's.", "bare_work_function_eV": 4.86}, "fit": "7 cells of FePt(101) on 2 of Sr₃SnO(111), with [12-1] along [10-1], in 91.2 Å² and 124 atoms; the film is strained by +3.2% and +0.6% in the plane and −2.1% along its normal", "values": {"work_of_separation_J_per_m2": 2.49, "shortest_distance_across_A": 2.8, "contact_potential_eV": 1.88}, "standard_errors": {"contact_potential_eV": 0.1}, "definitions": {"work_of_separation_J_per_m2": "The energy to part the interface into two relaxed slabs, with the film still strained.", "shortest_distance_across_A": "The shortest distance between an atom of the substrate and one of the film.", "contact_potential_eV": "The film's work function less the substrate's, on the bare faces that join.", "standard_errors": "Rough allowances for tied endings, a field in a slab, charge in r²SCAN's bands or a semimetal's gap on the k-mesh. They aren't statistical, and leave out the method's own error."}, "search": ["the learned potential PET-MAD, with D3's dispersion, relaxed 32 placings of 2 pairs of endings, and has a work of separation of 2.44 J/m² for this one", "Sr₃SnO ends, before relaxing and in one cell of its face, in Sr₃Sn, O at 1.5 Å, Sr₃Sn at 3.0 Å", "FePt ends, before relaxing and in one cell of its face, in FePt, FePt at 2.2 Å", "FePt's (101) is (111) on the fcc-like axes that are often used for it", "the potential has no spin, and was given Cr in place of Fe", "in the search, ferromagnetic FePt kept its bulk's structure throughout"], "other_endings": ["in the same DFT with Sr₃SnO ending in O, Sr₃Sn at 1.5 Å, O at 3.0 Å, which ranks 0.51 J/m² behind: contact potential +1.22 eV and work of separation 1.98 J/m², with a bare work function of 3.64 eV for Sr₃SnO and Fe–O nearest across (its joined cell's furthest atom, of O, moved 1.41 Å; less sure, for a rearranged joined cell and the start of a reaction or of mixing)"], "bonding": "shortest distance across 2.80 Å (Pt–Sn, the film's atom first); contacts within 1.17 times their covalent radii and 0.7 Å of both atoms' shortest: Pt–Sn 3.3 per nm² at 2.80–2.86 Å, Fe–Sn 3.3 per nm² at 2.85–2.86 Å, Pt–Sr 9.9 per nm² at 2.86–3.27 Å, Fe–Sr 9.9 per nm² at 2.96–3.56 Å", "structure": {"cell_A": [[7.256, 0.0, 0.0], [0.0, 12.568, 0.0], [0.0, 0.0, 38.4]], "symbols": "O Sr Sr Sr Sn O Sr Sr Sr Sn O Sr Sr Sr Sn O Sr Sr Sr Sn O Sr Sr Sr Sn O Sr Sr Sr Sn O Sr Sr Sr Sn O Sr Sr Sr Sn Fe Pt Fe Pt Fe Pt Fe Pt Fe Pt Fe Pt Fe Pt Fe Pt Fe Pt Fe Pt Fe Pt Fe Pt Fe Pt Fe Pt Fe Pt Fe Pt Fe Pt Fe Pt Fe Pt Fe Pt Fe Pt Fe Pt Fe Pt Fe Pt Fe Pt Fe Pt Fe Pt Fe Pt Fe Pt Fe Pt Fe Pt Fe Pt Fe Pt Fe Pt Fe Pt Fe Pt Fe Pt Fe Pt Fe Pt Fe Pt Fe Pt Fe Pt", "substrate_atoms": 40, "positions_from_the_learned_potential_A": [[3.63, 2.1, 7.54], [1.84, 3.12, 8.37], [3.63, 0.04, 8.37], [5.41, 3.12, 8.37], [7.26, 12.56, 8.68], [7.25, 4.19, 9.99], [5.45, 5.23, 11.43], [7.26, 2.1, 11.43], [1.81, 5.23, 11.42], [3.63, 2.1, 11.6], [0.0, 12.56, 13.07], [5.45, 1.1, 14.36], [3.59, 4.19, 14.39], [1.84, 1.01, 14.41], [0.02, 4.18, 14.54], [3.67, 2.09, 15.94], [1.9, 3.06, 17.39], [3.83, 0.07, 17.37], [5.4, 3.2, 17.35], [0.06, 0.07, 17.75], [7.25, 8.38, 7.54], [5.47, 9.4, 8.37], [7.26, 6.32, 8.37], [1.78, 9.4, 8.37], [3.63, 6.28, 8.68], [3.63, 10.47, 9.99], [1.82, 11.52, 11.43], [3.63, 8.39, 11.43], [5.44, 11.52, 11.42], [7.26, 8.38, 11.6], [3.63, 6.29, 13.07], [1.85, 7.38, 14.42], [7.19, 10.46, 14.4], [5.49, 7.28, 14.37], [3.61, 10.48, 14.56], [7.22, 8.38, 15.95], [5.29, 9.19, 17.35], [0.11, 6.3, 17.34], [1.63, 9.55, 17.4], [3.61, 6.23, 17.69], [0.79, 9.29, 30.86], [1.31, 11.98, 30.86], [1.88, 10.55, 28.71], [6.55, 9.65, 28.71], [2.97, 11.81, 26.55], [0.38, 10.91, 26.55], [0.95, 9.48, 24.4], [1.47, 12.17, 24.4], [2.04, 10.74, 22.25], [6.71, 9.84, 22.25], [0.03, 8.41, 20.1], [0.54, 11.1, 20.1], [2.86, 7.49, 30.86], [3.38, 10.19, 30.86], [3.95, 8.75, 28.71], [1.36, 7.86, 28.71], [5.04, 10.01, 26.55], [2.45, 9.12, 26.55], [3.03, 7.68, 24.4], [3.54, 10.38, 24.4], [4.12, 8.94, 22.25], [1.53, 8.05, 22.25], [2.1, 6.61, 20.1], [2.62, 9.31, 20.1], [5.97, 11.09, 30.86], [6.49, 1.21, 30.86], [7.06, 12.35, 28.71], [4.47, 11.45, 28.71], [0.9, 1.04, 26.55], [5.56, 0.14, 26.55], [6.14, 11.27, 24.4], [6.65, 1.4, 24.4], [7.23, 12.53, 22.25], [4.64, 11.64, 22.25], [5.21, 10.2, 20.1], [5.73, 0.33, 20.1], [1.83, 2.11, 30.86], [2.34, 4.8, 30.86], [2.92, 3.37, 28.71], [0.33, 2.47, 28.71], [4.01, 4.63, 26.55], [1.42, 3.73, 26.55], [1.99, 2.3, 24.4], [2.51, 4.99, 24.4], [3.08, 3.56, 22.25], [0.49, 2.66, 22.25], [1.06, 1.23, 20.1], [1.58, 3.92, 20.1], [3.9, 0.31, 30.86], [4.42, 3.01, 30.86], [4.99, 1.57, 28.71], [2.4, 0.67, 28.71], [6.08, 2.83, 26.55], [3.49, 1.93, 26.55], [4.06, 0.5, 24.4], [4.58, 3.19, 24.4], [5.15, 1.76, 22.25], [2.56, 0.86, 22.25], [3.14, 12.0, 20.1], [3.65, 2.12, 20.1], [7.01, 3.9, 30.86], [0.27, 6.6, 30.86], [0.84, 5.16, 28.71], [5.51, 4.27, 28.71], [1.94, 6.42, 26.55], [6.6, 5.53, 26.55], [7.17, 4.09, 24.4], [0.43, 6.79, 24.4], [1.01, 5.35, 22.25], [5.67, 4.45, 22.25], [6.25, 3.02, 20.1], [6.76, 5.72, 20.1], [4.94, 5.7, 30.86], [5.45, 8.39, 30.86], [6.03, 6.96, 28.71], [3.44, 6.06, 28.71], [7.12, 8.22, 26.55], [4.53, 7.32, 26.55], [5.1, 5.89, 24.4], [5.62, 8.58, 24.4], [6.19, 7.15, 22.25], [3.6, 6.25, 22.25], [4.17, 4.82, 20.1], [4.69, 7.51, 20.1]], "relaxed_positions_A": [[3.63, 2.1, 7.54], [1.84, 3.12, 8.37], [3.63, 0.04, 8.37], [5.41, 3.12, 8.37], [7.26, 12.56, 8.68], [7.25, 4.19, 9.99], [5.45, 5.23, 11.43], [7.26, 2.1, 11.43], [1.81, 5.23, 11.42], [3.63, 2.1, 11.6], [0.0, 12.58, 13.03], [5.42, 1.06, 14.38], [3.65, 4.2, 14.41], [1.82, 1.07, 14.42], [0.02, 4.19, 14.54], [3.69, 2.11, 15.93], [1.95, 3.18, 17.4], [3.62, 0.11, 17.45], [5.48, 3.08, 17.39], [0.05, 0.03, 17.59], [7.25, 8.38, 7.54], [5.47, 9.4, 8.37], [7.26, 6.32, 8.37], [1.78, 9.4, 8.37], [3.63, 6.28, 8.68], [3.63, 10.47, 9.99], [1.82, 11.52, 11.43], [3.63, 8.39, 11.43], [5.44, 11.52, 11.42], [7.26, 8.38, 11.6], [3.62, 6.3, 13.03], [1.81, 7.35, 14.4], [7.24, 10.49, 14.4], [5.44, 7.37, 14.39], [3.61, 10.5, 14.54], [7.2, 8.42, 15.95], [5.45, 9.49, 17.39], [-0.08, 6.32, 17.32], [1.76, 9.43, 17.34], [3.62, 6.33, 17.52], [0.84, 9.31, 30.82], [1.36, 12.0, 30.82], [1.93, 10.57, 28.67], [6.6, 9.67, 28.67], [3.02, 11.83, 26.52], [0.43, 10.93, 26.52], [1.03, 9.47, 24.35], [1.5, 12.16, 24.35], [2.04, 10.73, 22.17], [6.79, 9.85, 22.21], [0.04, 8.24, 20.17], [0.47, 10.96, 19.84], [2.91, 7.51, 30.82], [3.43, 10.21, 30.82], [4.0, 8.77, 28.67], [1.41, 7.88, 28.67], [5.1, 10.03, 26.52], [2.5, 9.14, 26.52], [3.12, 7.67, 24.33], [3.59, 10.37, 24.34], [4.19, 8.86, 22.18], [1.58, 8.02, 22.19], [2.13, 6.59, 19.94], [2.73, 9.32, 20.05], [6.02, 11.1, 30.82], [6.54, 1.23, 30.82], [7.11, 12.36, 28.67], [4.52, 11.47, 28.67], [0.95, 1.06, 26.52], [5.61, 0.16, 26.52], [6.19, 11.3, 24.34], [6.69, 1.39, 24.36], [7.28, 12.52, 22.07], [4.7, 11.68, 22.22], [5.16, 10.14, 20.26], [5.67, 0.25, 19.86], [1.88, 2.13, 30.82], [2.39, 4.82, 30.82], [2.97, 3.39, 28.67], [0.38, 2.49, 28.67], [4.06, 4.65, 26.52], [1.47, 3.75, 26.52], [2.04, 2.29, 24.38], [2.56, 5.01, 24.35], [3.08, 3.5, 22.22], [0.52, 2.62, 22.24], [1.07, 1.14, 20.02], [1.6, 3.95, 20.13], [3.95, 0.33, 30.82], [4.47, 3.02, 30.82], [5.04, 1.59, 28.67], [2.45, 0.69, 28.67], [6.13, 2.85, 26.52], [3.54, 1.95, 26.52], [4.11, 0.51, 24.36], [4.62, 3.19, 24.37], [5.17, 1.69, 22.18], [2.6, 0.88, 22.21], [2.97, 11.91, 20.25], [3.69, 2.17, 19.96], [7.06, 3.92, 30.82], [0.32, 6.61, 30.82], [0.89, 5.18, 28.67], [5.56, 4.28, 28.67], [1.99, 6.44, 26.52], [6.65, 5.54, 26.52], [7.2, 4.12, 24.33], [0.48, 6.8, 24.36], [0.98, 5.33, 22.24], [5.64, 4.39, 22.21], [6.23, 2.85, 20.26], [6.78, 5.63, 20.08], [4.99, 5.72, 30.82], [5.5, 8.41, 30.82], [6.08, 6.98, 28.67], [3.49, 6.08, 28.67], [7.17, 8.24, 26.52], [4.58, 7.34, 26.52], [5.13, 5.93, 24.32], [5.68, 8.6, 24.36], [6.19, 7.12, 22.16], [3.62, 6.21, 22.12], [4.1, 4.84, 19.92], [4.78, 7.51, 19.85]], "largest_force_eV_per_A": 0.064}, "notes_on_the_results": {"warnings": ["Sr₃SnO has few states at its Fermi level, which its faces, strain or doping can therefore move, and it's calculated without spin–orbit coupling. On this k-mesh its slab shows a gap of 0.20 eV, within which that level is unsure, and the standard errors allow half of it."]}, "run_times": ["structure search with the learned potential PET-MAD and D3 (124 atoms): 205 s on 16 vCPUs (AMD EPYC).", "r²SCAN+rVV10 relaxation of a slab in our DFT code, 5 runs (84 to 124 atoms): 583 to 3,747 s each on 16 vCPUs (Intel Xeon).", "r²SCAN+rVV10 single point of a slab in our DFT code, 2 runs (124 atoms): 1,157 to 2,694 s each on 60 vCPUs (AMD EPYC).", "r²SCAN+rVV10 relaxation of a slab in our DFT code, 2 runs (40 atoms): 123 to 133 s each on 16 vCPUs (AMD EPYC, Intel Xeon).", "r²SCAN+rVV10 single point of a slab in our DFT code, 2 runs (40 atoms): 223 to 319 s each on 16 vCPUs (Intel Xeon).", "r²SCAN+rVV10 single point of a slab in our DFT code (84 atoms): 425 s on 16 vCPUs (Intel Xeon)."]}